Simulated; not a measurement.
{"formula": "SrAgF4", "space_group": "I4/mcm", "property": "band gap and magnetic moments under pressure", "method": {"name": "r²SCAN, from cells of slightly less and more volume with the shape and atoms relaxed, at 0 K", "program": "dft", "known_error": "In our tests of r²SCAN on nine mostly stiff crystals without moments, the gap's dE/d ln V was on average 1.0 eV from the measured one and its dE/dP 7 meV per GPa, though a soft crystal's error per GPa can be many times that, and those tests say nothing of a magnet's slopes."}, "notes": ["The remaining notes are on the crystal's structure and ground state.", "r²SCAN can choose the wrong magnetic order, or give one to a crystal that really has none."], "caution": "Some of these results are doubtful; see the notes after them.", "structure": {"cell": {"a": 5.756, "c": 11.136}, "sites": [["Ag", "4d", 0, 0.5, 0], ["Sr", "4a", 0, 0, 0.25], ["F", "16l", 0.1873, 0.6873, 0.129]], "relaxed_in": "r²SCAN", "starting_structure": "a calculated one, made by putting other elements into a structure from the Materials Project or the Crystallography Open Database and relaxing it with the learned potential PET-OMat"}, "values": {"gap_slope_with_pressure_meV_per_GPa": 5.6, "gap_slope_with_log_volume_eV": -0.38, "least_direct_gap_slope_with_log_volume_eV": -0.4, "log_moment_slope_with_log_volume": 0.06, "hydrostatic_bulk_modulus_GPa": 66.9}, "ground_state": {"method": "r²SCAN", "program": "dft", "energy_above_hull_meV_per_atom": 0, "band_gap_eV": 1.39, "magnetic_order": "antiferromagnetic"}, "notes_on_the_results": {"notes": ["With 2% less and more volume (steps of 0.02 in ln V), and the shape and atoms relaxed, in the same magnetic order, the pressure changes by +1.40 and −1.27 GPa, which is a bulk modulus of 66.9 GPa. Each 1% of volume changes a by 0.39% and c by 0.22%.", "The r²SCAN gap changes by +7 meV when squeezed and by −8 meV when stretched, so dE/d ln V is −0.38 eV and dE/dP is 5.6 meV per GPa.", "The least direct gap changes by +8 meV when squeezed and by −8 meV when stretched, so its dE/d ln V is −0.40 eV and its dE/dP is 5.9 meV per GPa.", "The integral of the spin density's size, which is 0.18 μB per atom, changes by −0.12% when squeezed and by +0.12% when stretched, so d ln m/d ln V is 0.06.", "A slope of under 1 eV in the volume is within the method's error, so even its sign is unsure.", "The remaining notes are on the crystal's structure and ground state.", "Without a U, the gap in r²SCAN of a compound with moments on an open d shell can be several times too narrow."]}, "run_times": {"this_property": ["r²SCAN relaxation in a fixed cell, 5 runs (24 atoms, 100 k-points, spin-polarised): from 14 s (1 step) to 22 s (4 steps) on 16 vCPUs (AMD EPYC), summing to 89 s.", "r²SCAN single point with band energies, 3 runs (24 atoms, 100 k-points, bands at 48 k-points, spin-polarised): 23 to 38 s each on 16 vCPUs (AMD EPYC), summing to 87 s.", "Together these used 47 vCPU-minutes."]}}